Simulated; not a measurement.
{"formula": "Ti4TaPd3", "space_group": "Pmmm", "property": "Bader charges", "method": {"name": "r²SCAN, with Bader's analysis of the density", "program": "our DFT code", "known_error": "In our tests on over 100 crystals, our DFT code's and VASP's mean charges of an element differed by 0.01 e in the median, and by about 0.3 e at most, in perchlorates, where our DFT code's match a calculation with all the electrons."}, "notes": ["Sites are numbered by element in the order of the structure's list, and are given only where an element's atoms differ by 0.05 e or more.", "A Bader charge is not an oxidation state: in a salt it's usually smaller, and in an alloy it also counts how the atoms share the space.", "Our own script averages the atoms' charges, and gives any maximum of the density on a bond between two like atoms of a non-metal or metalloid to those atoms.", "Electrons between the atoms, as in an electride, count as an atom's unless the density has a maximum there.", "The values leave out spin–orbit coupling.", "The remaining notes are on the crystal's structure and ground state.", "r²SCAN can give a metal moments that are too large, or that the real one lacks, and can choose the wrong order."], "caution": "The crystal's structure or ground state is in some doubt; see the notes after the results.", "structure": {"cell": {"a": 2.993, "b": 3.537, "c": 12.109}, "sites": [["Ti", "2q", 0, 0, 0.1318], ["Ti", "2q", 0, 0, 0.3817], ["Ta", "1f", 0.5, 0.5, 0], ["Pd", "1h", 0.5, 0.5, 0.5], ["Pd", "2t", 0.5, 0.5, 0.2601]], "relaxed_in": "r²SCAN", "starting_structure": "a calculated one from the Alexandria database"}, "values": {"mean_charges_e": {"Ti": 1.21, "Ta": -0.74, "Pd": -1.36}, "charges_of_unlike_sites_e": {"Ti1": 1.09, "Ti2": 1.33}, "mean_basin_volumes_Å3": {"Ti": 10.9, "Ta": 22.0, "Pd": 20.8}}, "ground_state": {"method": "r²SCAN", "program": "our DFT code", "energy_above_hull_meV_per_atom": 55, "magnetic_order": "antiferromagnetic"}, "notes_on_the_results": {"notes": ["The remaining notes are on the crystal's structure and ground state.", "The crystal's relaxation began in space group P4/mmm with 8 atoms in the primitive cell, and didn't keep that symmetry.", "The pattern of the opposed spins is in doubt, since the order that was lowest in rougher runs seems to lack a change of structure by which the ground state gained."]}, "run_times": {"this_property": ["Our DFT code, r²SCAN single point with Bader charges (16 atoms, 392 k-points, spin-polarised): 42 s on 16 vCPUs (AMD EPYC)."]}}